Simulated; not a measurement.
{"formula": "La3BiTe6", "space_group": "Cmc2_1", "property": "effective masses", "method": {"name": "r²SCAN+rVV10 without spin–orbit coupling or phonons, as the bare bands' conductivity masses, averaged over each edge's carriers at 300 K", "program": "The DFT code and BoltzTraP2 26.3.1", "known_error": "Without spin–orbit coupling, masses in compounds of Tl, Pb, Bi, Po or At can be far off, and in our tests on two lead chalcogenides were about four times the measured ones or more."}, "notes": ["A carrier's mass is the harmonic mean over directions.", "The distance to the next band is the least at one k-point, among the states within 0.1 eV of the edge.", "Spin–orbit coupling on its heavy atoms can change the masses markedly.", "Coordinates of k are in the reciprocal axes of the conventional cell.", "The remaining notes are on the crystal's structure and ground state.", "The ground state's band edges weren't searched for again with spin–orbit coupling, so its gap with that may be too wide. The ground state's two gaps alone don't show whether spin–orbit coupling has inverted the bands.", "Without spin–orbit coupling, the gap in r²SCAN+rVV10 of a compound of Pb, Bi or Po can be far wider than the real one, as it is in PbTe and Bi₂Te₃.", "With spin–orbit coupling a gap in r²SCAN+rVV10 is usually too narrow, unless the bands are inverted, so it needn't be nearer the real one than the gap without."], "caution": "Some of these results are doubtful; see the notes after them.", "values": {"electron_mass_mₑ": 0.56, "electron_masses_by_direction_mₑ": {"along a": 0.4, "along b": 0.52, "along c": 1.0}, "electron_density_of_states_mass_mₑ": 0.6, "effective_density_of_conduction_states_at_300_K_per_cm3": 1.2e+19, "conduction_bottom_at": "zone-boundary point k = (0, 1, 0)", "distance_to_the_next_conduction_band_eV": 0.61, "hole_mass_mₑ": 0.58, "hole_masses_by_direction_mₑ": {"along a": 0.24, "along c": 1.1, "along b": 25}, "hole_density_of_states_mass_mₑ": 1.5, "effective_density_of_valence_states_at_300_K_per_cm3": 4.6e+19, "valence_top_at": "Γ", "distance_to_the_next_valence_band_eV": 0.2}, "structure": {"cell": {"a": 12.348, "b": 15.447, "c": 7.78}, "sites": [["La", "4a", 0, 0.094, 0], ["La", "8b", 0.182, 0.4009, 0.1134], ["Bi", "4a", 0, 0.3233, 0.6282], ["Te", "4a", 0, 0.2648, 0.2577], ["Te", "4a", 0, 0.4946, 0.8697], ["Te", "8b", 0.1655, 0.0367, 0.3034], ["Te", "8b", 0.1703, 0.2362, 0.8277]], "relaxed_in": "r²SCAN+rVV10", "starting_structure": "a calculated one from the Alexandria database"}, "ground_state": {"method": "r²SCAN+rVV10", "program": "dft", "energy_above_hull_meV_per_atom": 87, "magnetic_order": "none"}, "notes_on_the_results": {"notes": ["Spin–orbit coupling may invert these bands, which would make these masses false."]}, "run_times": {"this_property": ["r²SCAN+rVV10 single point with band energies, 7 runs (20 atoms, 36 k-points): from 15 s (bands at 1 k-point) to 6.2 min (bands at 320 k-points) on 16 vCPUs, summing to 16 min.", "BoltzTraP2, band interpolation and Boltzmann transport (20 atoms, 6 bands, 639 irreducible k-points): 13 s on 4 vCPUs (AMD EPYC).", "Together these used 4.3 vCPU-hours."]}}